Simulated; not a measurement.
{"formula": "Rh2ZnGe", "space_group": "Fm-3m", "property": "surface energy and work function", "of": {"face": "(1 1 1)", "terminations": ["Rh, with Ge at 0.87 Å beneath it as cut", "Zn, with Rh at 0.87 Å beneath it as cut"]}, "method": {"name": "r²SCAN on a slab", "program": "dft", "known_error": "In our r²SCAN tests, work functions were 0.2 eV too low on average and up to 0.7 (37 faces of 16 crystals), and five elements' mean surface energies within 21% of measurement; compounds' are untested."}, "notes": ["The surface stress is rough: in our test on one face of a metal, it went from 0.8 to 1.9 N/m with the mesh and the thickness.", "The cut breaks 25.7 Rh–Zn (2.60 Å), 19.3 Rh–Rh (3.00 Å) and 12.9 Rh–Ge (2.60 Å) bonds per nm², besides 19.3 Zn–Ge (3.00 Å) contacts, for the two new faces together.", "The slab's two sides differ, so its energy and stress are their means, and any pair of numbers is in the order of the terminations.", "The slab is bare and stoichiometric. A learned potential (PET-OMat) chose its cut and starting positions, from which r²SCAN relaxed it, with its middle held. A reconstruction may have been missed, and no other thickness was tried."], "structure": {"cell": {"a": 5.995}, "sites": [["Rh", "8c", 0.25, 0.25, 0.25], ["Zn", "4a", 0, 0, 0], ["Ge", "4b", 0.5, 0.5, 0.5]], "relaxed_in": "r²SCAN", "starting_structure": "a calculated one from the Materials Project", "slab": {"atoms": 16, "thickness_A": 13.8, "surface_cell": {"a": 4.24, "b": 4.24, "gamma": 120.0}}}, "values": {"mean_surface_energy_J_per_m2": 1.58, "work_function_eV": [4.61, 4.34], "mean_tensile_surface_stress_averaged_over_directions_N_per_m": 3.0, "outer_atoms_move_out_from_slab_middle_A": [{"Rh": -0.25}, {"Zn": -0.01}]}, "ground_state": {"method": "r²SCAN", "program": "dft", "energy_above_hull_meV_per_atom": 49, "magnetic_order": "none"}, "notes_on_the_results": {"notes": ["Another cut of this face gives 1.52 J/m², as the mean of its two sides.", "Another cut of this face gives 1.49 J/m²."]}, "run_times": {"this_property": ["The learned potential PET-OMat, first guess at the structure, which DFT may not use (4 atoms): 10 s on 4 vCPUs (Intel Xeon).", "The learned potential PET-OMat, screening and relaxations of candidate slabs, 3 runs (at most 112 atoms): from 24 s (1 face) to 78 s (7 faces) on 16 vCPUs, summing to 2.3 min.", "r²SCAN relaxation in a fixed cell, 5 runs (cell with vacuum): from 11 s (16 atoms, 81 k-points, 5 steps) to 43 s (32 atoms, 45 k-points, 5 steps) on 16 vCPUs (AMD EPYC), summing to 2.4 min.", "r²SCAN single point, 5 runs: from 31 s (28 atoms, 130 k-points, cell with vacuum) to 4.2 min (40 atoms, 100 k-points, cell with vacuum) on 16 vCPUs, summing to 7.2 min.", "r²SCAN single point, 4 runs: from 18 s (4 atoms, 3,211 k-points) to 41 s (8 atoms, 2,200 k-points) on 4 vCPUs (AMD EPYC), summing to 2.0 min.", "Together these used 3.3 vCPU-hours.", "These runs were for 5 cuts of its faces together."]}}